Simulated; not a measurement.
{"material": "Os on diamond(110)", "family": "contacts to diamond", "design": {"semiconductor": "diamond", "face": "(110)", "contact": "Os", "termination": null}, "name": "Os on diamond(110)", "semiconductor": "diamond", "semiconductor_face": "(110)", "contact": "Os", "contact_structure": "hcp", "contact_space_group": "P6_3/mmc", "spin": "none, so any magnetic order is left out", "terminating_element": null, "segregated_element": null, "method": "Periodic cells of alternating semiconductor and contact, each with two interfaces and its own orientation of the contact, which takes the strain. The learned potential PET-MAD chose each cell's endings and arrangement. Our DFT code then relaxed all but the semiconductor's middle in r²SCAN (PAW, 480 eV). A barrier joins r²SCAN's Fermi level to the bulk's HSE06 band edges through the electrostatic potential in that middle, with spin–orbit coupling in the valence edge. It and the interface energy are means of the cell's two interfaces. The interface energy is against the bulk semiconductor and the strained contact, whose strain energy is the learned potential's, at the chemical potentials given, which are in the middle of any range that is left free, and against the pure element for any added atoms. That with no reservoir has each cell at the potentials that favour it least, of those that the two crystals allow. A relaxation has settled once its forces are under 0.12 eV/Å and the next step promises under 0.03 eV, or once they are under 0.35 eV/Å and two steps have gained under 0.03 eV.", "check_against_measurements": {"summary": "This method failed its comparison with measurements on such contacts. Against published hole barriers of 38 contacts on bare or terminated diamond, it was 0.62 eV off (root mean square), and 0.31 eV too high on average. The difference between two contacts or terminations was 0.66 eV off, which ties with the 0.67 eV of predicting none. Compounds and interface energies are unchecked. That comparison came before terminated faces were made to keep their order, and a rerun of most of those cases was no better. The calculated gap is 5.30 eV, against a measured 5.47 (as quoted by Baumann and Nemanich, Journal of Applied Physics 83, 2072, 1998). So these values are this method's, and aren't known to be a real contact's.", "properties": {}}, "notes": ["with one cell, the barrier is that of the arrangement found, and another search could give a different one", "every interface is clean and at 0 K; the search lets the outer 3 to 4 Å of each crystal mix, which for a reactive metal can take up most or all of the contact, as that may be only 11 Å thick", "the search is short and can miss the lowest arrangement, and the barriers have no image lowering or band bending", "the k-mesh is shifted to leave out the zone's centre, so states at a band's very edge aren't sampled; a negative barrier means that the Fermi level lies in the band, and its size is rough", "VASP supplied the band edges' small steps from the k-mesh to the true extrema, and the spin–orbit shift"], "electron_barrier_eV": 4.31, "hole_barrier_eV": 0.98, "hse06_band_gap_eV": 5.3, "interface_energy_J_per_m2": 4.71, "interface_energy_with_no_reservoir_J_per_m2": 4.71, "values_are": "means over the cells", "cells_without_a_result": 0, "barrier_standard_error_eV": 0.14, "barrier_standard_error_is": "from the 0.14 eV by which such a contact's cells usually scatter", "chemical_potentials_against_the_elements_eV": {"C": 0.0, "Os": 0.0}, "cells": [{"contact_face": "(10-11)", "contact_strains_percent": [2.1, -2.4], "area_angstrom2": 53.8, "formula": "C192Os56", "electron_barrier_eV": 4.31, "hole_barrier_eV": 0.98, "interface_energy_J_per_m2": 4.71, "k_mesh": [6, 4, 1], "largest_force_eV_per_angstrom": 0.287, "relaxation_settled": true, "thickest_mixed_layer_angstrom": 0.0, "contact_atoms": 56, "contact_atoms_over_3.6_angstrom_from_the_semiconductors": 40, "structure_from_the_learned_potential": {"lattice_angstrom": [[-5.035, 0.0, 0.0], [-2.518, -10.682, 0.0], [-0.753, 1.003, 35.189]], "species": ["Os", "Os", "Os", "Os", "Os", "Os", "Os", "Os", "Os", "Os", "Os", "Os", "Os", "Os", "Os", "Os", "C", "C", "C", "C", "C", "C", "C", "C", "C", "C", "C", "C", "C", "C", "C", "C", "C", "C", "C", "C", "C", "C", "C", "C", "C", "C", "C", "C", "C", "C", "C", "C", "C", "C", "C", "C", "C", "C", "C", "C", "C", "C", "C", "C", "C", "C", "C", "C", "C", "C", "C", "C", "C", "C", "C", "C", "C", "C", "C", "C", "C", "C", "C", "C", "C", "C", "C", "C", "C", "C", "C", "C", "C", "C", "C", "C", "C", "C", "C", "C", "C", "C", "C", "C", "C", "C", "C", "C", "C", "C", "C", "C", "C", "C", "C", "C", "C", "C", "C", "C", "C", "C", "C", "C", "C", "C", "C", "C", "C", "C", "C", "C", "C", "C", "C", "C", "C", "C", "C", "C", "C", "C", "C", "C", "C", "C", "C", "C", "C", "C", "C", "C", "C", "C", "C", "C", "C", "C", "C", "C", "C", "C", "C", "C", "C", "C", "C", "C", "C", "C", "C", "C", "C", "C", "C", "C", "C", "C", "C", "C", "C", "C", "C", "C", "C", "C", "C", "C", "C", "C", "C", "C", "C", "C", "C", "C", "C", "C", "C", "C", "C", "C", "C", "C", "C", "C", "C", "C", "C", "C", "C", "C", "Os", "Os", "Os", "Os", "Os", "Os", "Os", "Os", "Os", "Os", "Os", "Os", "Os", "Os", "Os", "Os", "Os", "Os", "Os", "Os", "Os", "Os", "Os", "Os", "Os", "Os", "Os", "Os", "Os", "Os", "Os", "Os", "Os", "Os", "Os", "Os", "Os", "Os", "Os", "Os"], "cartesian_positions_angstrom": [[-5.021, -4.262, -13.61], [-4.386, -6.919, -13.601], [-0.603, -1.58, -13.579], [-3.755, -9.606, -13.544], [-2.495, -3.542, -13.274], [-3.124, -0.839, -13.255], [-1.866, -6.192, -13.261], [-6.241, -8.886, -13.219], [-2.96, -7.952, -11.564], [-3.662, -5.345, -11.569], [-4.216, -2.597, -11.53], [-4.947, -0.021, -11.498], [-1.745, -1.948, -11.315], [-5.475, -7.256, -11.273], [-1.139, -4.513, -11.18], [-4.973, -9.906, -11.035], [-2.536, -8.159, -9.485], [-3.808, -1.726, -9.483], [-2.534, -0.857, -9.457], [-5.034, -0.848, -9.431], [-3.763, -5.273, -9.451], [-3.841, -8.929, -9.405], [-6.25, -8.932, -9.386], [-2.466, -4.504, -9.381], [-1.248, -1.668, -9.377], [-5.049, -8.04, -9.36], [-5.059, -4.494, -9.353], [-6.28, -5.325, -9.301], [-2.53, -7.153, -8.246], [-3.771, -6.249, -8.236], [-3.78, -2.65, -8.231], [-2.512, -3.508, -8.232], [-5.04, -3.511, -8.212], [-1.263, -2.637, -8.205], [-6.297, -6.298, -8.198], [-2.514, -10.655, -8.173], [-5.032, -7.118, -8.171], [-3.791, -9.815, -8.163], [-6.291, -9.813, -8.152], [-5.046, -10.68, -8.156], [-5.036, -4.443, -6.944], [-3.765, -5.33, -6.962], [-2.511, -4.433, -6.945], [-2.524, -8.015, -6.944], [-3.776, -1.78, -6.937], [-1.267, -5.35, -6.939], [-5.029, -0.886, -6.928], [-1.254, -1.775, -6.918], [-2.521, -0.898, -6.916], [-5.034, -8.002, -6.906], [-6.297, -8.896, -6.911], [-3.782, -8.899, -6.914], [-2.514, -3.551, -5.671], [-2.515, -7.115, -5.669], [-3.779, -2.673, -5.67], [-5.04, -3.562, -5.667], [-1.258, -2.673, -5.665], [-6.291, -6.226, -5.666], [-3.777, -6.225, -5.683], [-6.294, -9.794, -5.654], [-5.035, -7.114, -5.652], [-7.553, -10.684, -5.657], [-5.038, -10.685, -5.654], [-3.78, -9.796, -5.656], [-2.518, -4.444, -4.407], [-2.518, -8.016, -4.4], [-5.037, -4.441, -4.398], [-3.777, -1.783, -4.397], [-2.517, -0.894, -4.4], [-6.294, -8.898, -4.398], [-1.259, -1.786, -4.406], [-3.779, -5.331, -4.409], [-5.036, -8.011, -4.399], [-5.037, -0.893, -4.399], [-1.258, -5.332, -4.408], [-3.778, -8.898, -4.395], [0.0, 0.0, -3.147], [-1.259, -2.67, -3.147], [-2.518, -7.121, -3.147], [-3.777, -9.792, -3.147], [-2.518, 0.0, -3.147], [-3.777, -2.67, -3.147], [-5.036, -7.121, -3.147], [-6.294, -9.792, -3.147], [-5.036, -3.561, -3.147], [-6.294, -6.231, -3.147], [-2.518, -3.561, -3.147], [-3.777, -6.231, -3.147], [-6.294, -8.902, -1.888], [-5.036, -0.89, -1.888], [-1.259, -5.341, -1.888], [-2.518, -8.011, -1.888], [-3.777, -8.902, -1.888], [-2.518, -0.89, -1.888], [-3.777, -5.341, -1.888], [-5.036, -8.011, -1.888], [-3.777, -1.78, -1.888], [-5.036, -4.451, -1.888], [-1.259, -1.78, -1.888], [-2.518, -4.451, -1.888], [-5.036, -7.121, -0.629], [-6.294, -9.792, -0.629], [-5.036, -3.561, -0.629], [-6.294, -6.231, -0.629], [-2.518, -7.121, -0.629], [-3.777, -9.792, -0.629], [-2.518, -3.561, -0.629], [-3.777, -6.231, -0.629], [-2.518, 0.0, -0.629], [-3.777, -2.67, -0.629], [0.0, 0.0, -0.629], [-1.259, -2.67, -0.629], [-3.777, -5.341, 0.629], [-5.036, -8.011, 0.629], [-3.777, -1.78, 0.629], [-5.036, -4.451, 0.629], [-6.294, -5.341, 0.629], [-2.518, -8.011, 0.629], [-1.259, -1.78, 0.629], [-2.518, -4.451, 0.629], [-3.777, -8.902, 0.629], [-2.518, -0.89, 0.629], [-6.294, -8.902, 0.629], [-5.036, -0.89, 0.629], [-2.518, -3.561, 1.888], [-3.777, -6.231, 1.888], [-2.518, 0.0, 1.888], [-3.777, -2.67, 1.888], [-5.036, -3.561, 1.888], [-6.294, -6.231, 1.888], [0.0, 0.0, 1.888], [-1.259, -2.67, 1.888], [-2.518, -7.121, 1.888], [-3.777, -9.792, 1.888], [-5.036, -7.121, 1.888], [-6.294, -9.792, 1.888], [-1.259, -1.78, 3.147], [-2.518, -4.451, 3.147], [-3.777, -8.902, 3.147], [-2.518, -0.89, 3.147], [-3.777, -1.78, 3.147], [-5.036, -4.451, 3.147], [-6.294, -8.902, 3.147], [-5.036, -0.89, 3.147], [-1.259, -5.341, 3.147], [-2.518, -8.011, 3.147], [-3.777, -5.341, 3.147], [-5.036, -8.011, 3.147], [-6.294, -9.794, 4.396], [-5.036, -10.685, 4.393], [-5.037, -7.118, 4.403], [-1.261, -2.67, 4.398], [-5.039, -3.55, 4.411], [-3.777, -6.234, 4.407], [-6.294, -6.23, 4.404], [-3.777, -9.792, 4.4], [-2.516, -3.561, 4.399], [-2.517, -10.683, 4.398], [-2.516, -7.115, 4.399], [-3.775, -2.673, 4.4], [-6.295, -8.898, 5.65], [-5.032, -8.019, 5.656], [-1.258, -1.778, 5.652], [-3.774, -8.901, 5.653], [-2.515, -0.892, 5.652], [-2.518, -8.017, 5.653], [-1.256, -5.336, 5.662], [-2.512, -4.446, 5.667], [-5.036, -4.449, 5.666], [-3.776, -1.781, 5.668], [-5.034, -0.894, 5.667], [-3.776, -5.332, 5.673], [-5.042, -10.68, 6.9], [-3.774, -9.793, 6.91], [-5.03, -7.113, 6.914], [-6.293, -9.786, 6.909], [-6.293, -6.24, 6.914], [-2.52, -7.12, 6.921], [-1.257, -2.662, 6.914], [-7.546, -10.666, 6.93], [-5.038, -3.565, 6.943], [-3.777, -6.231, 6.934], [-2.519, -3.563, 6.937], [-3.777, -2.668, 6.95], [-5.028, -8.019, 8.15], [-3.785, -8.881, 8.153], [-2.517, -0.889, 8.159], [-6.284, -8.874, 8.15], [-2.525, -8.041, 8.175], [-1.252, -1.715, 8.18], [-1.258, -5.371, 8.196], [-2.516, -4.494, 8.203], [-5.043, -4.503, 8.22], [-3.784, -1.752, 8.234], [-3.777, -5.36, 8.226], [-5.024, -0.847, 8.229], [-1.285, -2.69, 9.284], [-5.009, -10.649, 9.349], [-2.502, -3.527, 9.358], [-5.093, -3.508, 9.368], [-6.303, -6.349, 9.366], [-3.811, -9.752, 9.388], [-6.225, -9.769, 9.387], [-3.792, -2.741, 9.442], [-2.524, -7.159, 9.43], [-5.018, -7.158, 9.445], [-2.499, -10.538, 9.479], [-3.749, -6.287, 9.476], [-5.098, -8.782, 11.026], [-1.38, -3.493, 11.174], [-2.077, -0.751, 11.269], [-5.813, -6.06, 11.312], [-2.609, -7.988, 11.494], [-3.336, -5.411, 11.523], [-3.891, -2.663, 11.561], [-4.592, -0.057, 11.559], [-3.834, -9.805, 13.215], [-0.656, -1.819, 13.254], [-4.434, -7.171, 13.249], [-5.062, -4.467, 13.269], [-6.32, -9.085, 13.539], [-1.919, -6.429, 13.574], [-3.17, -1.091, 13.595], [-2.537, -3.748, 13.604], [-3.664, -5.509, 15.343], [-4.301, -2.83, 15.359], [-3.04, -8.183, 15.339], [-4.934, -0.151, 15.325], [-1.132, -4.779, 15.693], [-1.763, -2.1, 15.686], [-5.54, -7.448, 15.68], [-4.915, -10.11, 15.674], [-2.273, -6.54, 17.424], [-2.906, -3.864, 17.415], [-6.682, -9.204, 17.415], [-3.538, -1.187, 17.413], [-4.772, -5.82, 17.77], [-5.405, -3.142, 17.768], [-4.147, -8.485, 17.769], [-1.002, -0.467, 17.759], [-5.913, -7.578, 19.509], [-1.511, -4.906, 19.496], [-5.288, -10.24, 19.503], [-2.143, -2.227, 19.489], [-3.376, -6.855, 19.858], [-4.01, -4.176, 19.824], [-2.752, -9.505, 19.846], [-4.646, -1.498, 19.84]]}, "structure_relaxed_in_r2scan": {"lattice_angstrom": [[-5.035, 0.0, 0.0], [-2.518, -10.682, 0.0], [-0.689, 0.926, 35.16]], "species": ["Os", "Os", "Os", "Os", "Os", "Os", "Os", "Os", "Os", "Os", "Os", "Os", "Os", "Os", "Os", "Os", "C", "C", "C", "C", "C", "C", "C", "C", "C", "C", "C", "C", "C", "C", "C", "C", "C", "C", "C", "C", "C", "C", "C", "C", "C", "C", "C", "C", "C", "C", "C", "C", "C", "C", "C", "C", "C", "C", "C", "C", "C", "C", "C", "C", "C", "C", "C", "C", "C", "C", "C", "C", "C", "C", "C", "C", "C", "C", "C", "C", "C", "C", "C", "C", "C", "C", "C", "C", "C", "C", "C", "C", "C", "C", "C", "C", "C", "C", "C", "C", "C", "C", "C", "C", "C", "C", "C", "C", "C", "C", "C", "C", "C", "C", "C", "C", "C", "C", "C", "C", "C", "C", "C", "C", "C", "C", "C", "C", "C", "C", "C", "C", "C", "C", "C", "C", "C", "C", "C", "C", "C", "C", "C", "C", "C", "C", "C", "C", "C", "C", "C", "C", "C", "C", "C", "C", "C", "C", "C", "C", "C", "C", "C", "C", "C", "C", "C", "C", "C", "C", "C", "C", "C", "C", "C", "C", "C", "C", "C", "C", "C", "C", "C", "C", "C", "C", "C", "C", "C", "C", "C", "C", "C", "C", "C", "C", "C", "C", "C", "C", "C", "C", "C", "C", "C", "C", "C", "C", "C", "C", "C", "C", "Os", "Os", "Os", "Os", "Os", "Os", "Os", "Os", "Os", "Os", "Os", "Os", "Os", "Os", "Os", "Os", "Os", "Os", "Os", "Os", "Os", "Os", "Os", "Os", "Os", "Os", "Os", "Os", "Os", "Os", "Os", "Os", "Os", "Os", "Os", "Os", "Os", "Os", "Os", "Os"], "cartesian_positions_angstrom": [[-5.018, -4.205, -13.611], [-4.392, -6.867, -13.593], [-0.627, -1.532, -13.56], [-3.754, -9.542, -13.55], [-2.508, -3.5, -13.247], [-3.147, -0.776, -13.23], [-1.882, -6.147, -13.246], [-6.257, -8.83, -13.186], [-2.952, -7.874, -11.542], [-3.664, -5.302, -11.547], [-4.228, -2.552, -11.544], [-4.948, 0.014, -11.482], [-1.752, -1.912, -11.298], [-5.473, -7.195, -11.273], [-1.109, -4.473, -11.201], [-4.951, -9.868, -11.079], [-2.556, -8.137, -9.468], [-3.801, -1.715, -9.478], [-2.524, -0.842, -9.446], [-5.03, -0.845, -9.428], [-3.766, -5.269, -9.416], [-3.855, -8.915, -9.372], [-6.275, -8.917, -9.383], [-2.472, -4.509, -9.374], [-1.235, -1.667, -9.361], [-5.066, -8.027, -9.351], [-5.053, -4.487, -9.34], [-6.271, -5.318, -9.298], [-2.54, -7.151, -8.238], [-3.781, -6.247, -8.227], [-3.778, -2.644, -8.234], [-2.513, -3.513, -8.232], [-5.042, -3.51, -8.205], [-1.264, -2.635, -8.2], [-6.308, -6.293, -8.185], [-2.52, -10.648, -8.175], [-5.044, -7.112, -8.163], [-3.8, -9.802, -8.156], [-6.297, -9.796, -8.158], [-5.048, -10.671, -8.155], [-5.042, -4.447, -6.942], [-3.771, -5.33, -6.951], [-2.517, -4.437, -6.946], [-2.528, -8.013, -6.938], [-3.777, -1.774, -6.936], [-1.272, -5.343, -6.932], [-5.032, -0.884, -6.928], [-1.258, -1.765, -6.919], [-2.522, -0.888, -6.919], [-5.036, -8.003, -6.905], [-6.299, -8.888, -6.912], [-3.784, -8.896, -6.906], [-2.521, -3.56, -5.673], [-2.521, -7.119, -5.675], [-3.781, -2.673, -5.678], [-5.039, -3.566, -5.673], [-1.26, -2.671, -5.676], [-6.298, -6.226, -5.668], [-3.776, -6.224, -5.682], [-6.298, -9.788, -5.663], [-5.036, -7.114, -5.656], [-7.554, -10.681, -5.664], [-5.041, -10.682, -5.657], [-3.78, -9.792, -5.658], [-2.525, -4.45, -4.41], [-2.519, -8.011, -4.41], [-5.038, -4.452, -4.409], [-3.78, -1.783, -4.411], [-2.519, -0.893, -4.406], [-6.297, -8.902, -4.406], [-1.26, -1.787, -4.408], [-3.78, -5.344, -4.414], [-5.038, -8.012, -4.402], [-5.038, -0.89, -4.409], [-1.266, -5.338, -4.407], [-3.778, -8.901, -4.403], [0.0, 0.0, -3.147], [-1.259, -2.67, -3.147], [-2.518, -7.121, -3.147], [-3.777, -9.792, -3.147], [-2.518, 0.0, -3.147], [-3.777, -2.67, -3.147], [-5.036, -7.121, -3.147], [-6.294, -9.792, -3.147], [-5.036, -3.561, -3.147], [-6.294, -6.231, -3.147], [-2.518, -3.561, -3.147], [-3.777, -6.231, -3.147], [-6.294, -8.902, -1.888], [-5.036, -0.89, -1.888], [-1.259, -5.341, -1.888], [-2.518, -8.011, -1.888], [-3.777, -8.902, -1.888], [-2.518, -0.89, -1.888], [-3.777, -5.341, -1.888], [-5.036, -8.011, -1.888], [-3.777, -1.78, -1.888], [-5.036, -4.451, -1.888], [-1.259, -1.78, -1.888], [-2.518, -4.451, -1.888], [-5.036, -7.121, -0.629], [-6.294, -9.792, -0.629], [-5.036, -3.561, -0.629], [-6.294, -6.231, -0.629], [-2.518, -7.121, -0.629], [-3.777, -9.792, -0.629], [-2.518, -3.561, -0.629], [-3.777, -6.231, -0.629], [-2.518, 0.0, -0.629], [-3.777, -2.67, -0.629], [0.0, 0.0, -0.629], [-1.259, -2.67, -0.629], [-3.777, -5.341, 0.629], [-5.036, -8.011, 0.629], [-3.777, -1.78, 0.629], [-5.036, -4.451, 0.629], [-6.294, -5.341, 0.629], [-2.518, -8.011, 0.629], [-1.259, -1.78, 0.629], [-2.518, -4.451, 0.629], [-3.777, -8.902, 0.629], [-2.518, -0.89, 0.629], [-6.294, -8.902, 0.629], [-5.036, -0.89, 0.629], [-2.518, -3.561, 1.888], [-3.777, -6.231, 1.888], [-2.518, 0.0, 1.888], [-3.777, -2.67, 1.888], [-5.036, -3.561, 1.888], [-6.294, -6.231, 1.888], [0.0, 0.0, 1.888], [-1.259, -2.67, 1.888], [-2.518, -7.121, 1.888], [-3.777, -9.792, 1.888], [-5.036, -7.121, 1.888], [-6.294, -9.792, 1.888], [-1.259, -1.78, 3.147], [-2.518, -4.451, 3.147], [-3.777, -8.902, 3.147], [-2.518, -0.89, 3.147], [-3.777, -1.78, 3.147], [-5.036, -4.451, 3.147], [-6.294, -8.902, 3.147], [-5.036, -0.89, 3.147], [-1.259, -5.341, 3.147], [-2.518, -8.011, 3.147], [-3.777, -5.341, 3.147], [-5.036, -8.011, 3.147], [-6.295, -9.792, 4.402], [-5.035, -10.684, 4.403], [-5.033, -7.119, 4.405], [-1.258, -2.672, 4.406], [-5.035, -3.563, 4.413], [-3.777, -6.227, 4.411], [-6.293, -6.231, 4.405], [-3.776, -9.793, 4.406], [-2.516, -3.565, 4.413], [-2.518, -10.684, 4.409], [-2.519, -7.117, 4.405], [-3.775, -2.676, 4.409], [-6.292, -8.901, 5.656], [-5.034, -8.009, 5.659], [-1.253, -1.784, 5.666], [-3.772, -8.899, 5.656], [-2.516, -0.894, 5.661], [-2.514, -8.007, 5.661], [-1.255, -5.342, 5.668], [-2.512, -4.447, 5.678], [-5.032, -4.451, 5.677], [-3.776, -1.785, 5.672], [-5.031, -0.89, 5.678], [-3.771, -5.335, 5.676], [-5.037, -10.679, 6.905], [-3.778, -9.793, 6.909], [-5.033, -7.115, 6.919], [-6.287, -9.784, 6.909], [-6.295, -6.238, 6.918], [-2.517, -7.122, 6.926], [-1.247, -2.667, 6.931], [-7.545, -10.664, 6.933], [-5.032, -3.566, 6.945], [-3.774, -6.235, 6.934], [-2.514, -3.561, 6.942], [-3.78, -2.672, 6.947], [-5.027, -8.019, 8.15], [-3.777, -8.89, 8.159], [-2.508, -0.894, 8.16], [-6.275, -8.885, 8.16], [-2.518, -8.04, 8.173], [-1.246, -1.718, 8.185], [-1.258, -5.373, 8.202], [-2.514, -4.499, 8.204], [-5.044, -4.498, 8.226], [-3.777, -1.752, 8.223], [-3.777, -5.362, 8.229], [-5.022, -0.849, 8.231], [-1.283, -2.693, 9.295], [-5.002, -10.663, 9.349], [-2.504, -3.52, 9.335], [-5.08, -3.496, 9.366], [-6.315, -6.35, 9.356], [-3.792, -9.774, 9.38], [-6.212, -9.774, 9.372], [-3.789, -2.731, 9.412], [-2.524, -7.164, 9.426], [-5.024, -7.171, 9.443], [-2.475, -10.553, 9.466], [-3.751, -6.292, 9.473], [-5.124, -8.823, 11.078], [-1.413, -3.535, 11.197], [-2.084, -0.812, 11.271], [-5.806, -6.097, 11.294], [-2.609, -8.022, 11.478], [-3.329, -5.455, 11.539], [-3.893, -2.705, 11.543], [-4.606, -0.132, 11.54], [-3.818, -9.858, 13.184], [-0.64, -1.859, 13.243], [-4.41, -7.23, 13.227], [-5.049, -4.507, 13.242], [-6.322, -9.145, 13.547], [-1.895, -6.474, 13.556], [-3.165, -1.138, 13.59], [-2.539, -3.801, 13.607], [-3.632, -5.548, 15.326], [-4.276, -2.858, 15.347], [-3.018, -8.208, 15.335], [-4.906, -0.194, 15.32], [-1.1, -4.824, 15.679], [-1.738, -2.141, 15.672], [-5.513, -7.489, 15.658], [-4.888, -10.155, 15.66], [-2.242, -6.581, 17.405], [-2.872, -3.898, 17.401], [-6.649, -9.236, 17.404], [-3.507, -1.226, 17.409], [-4.739, -5.854, 17.748], [-5.375, -3.181, 17.756], [-4.115, -8.525, 17.753], [-0.969, -0.498, 17.752], [-5.876, -7.606, 19.497], [-1.473, -4.938, 19.484], [-5.251, -10.272, 19.499], [-2.111, -2.256, 19.477], [-3.341, -6.885, 19.837], [-3.97, -4.221, 19.81], [-2.71, -9.553, 19.822], [-4.614, -1.531, 19.83]]}}], "run_times": ["structure search with the learned potential PET-MAD, 4 runs (138 to 248 atoms): 575 to 1,209 s each on 16 vCPUs (AMD EPYC, Intel Xeon).", "r²SCAN relaxation in our DFT code (248 atoms): 502 s on 16 vCPUs (AMD EPYC).", "r²SCAN single point in our DFT code (248 atoms): 2,198 s on 16 vCPUs (Intel Xeon)."]}